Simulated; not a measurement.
{"formula": "NaMg2AlS4", "space_group": "I-42m", "property": "spin–orbit splittings at the band edges", "method": {"name": "r²SCAN with spin–orbit coupling", "program": "dft", "known_error": "In our tests on 11 semiconductors with no atom heavier than tellurium, r²SCAN's split-off energies were typically 5% under the measured ones (in Carrier and Wei, arXiv:cond-mat/0403409), while its gaps are usually too narrow, and its spin splittings have had only one test against measurement (Sakano et al., arXiv:1205.3005)."}, "notes": ["The bands, and so the gap, were made self-consistent with spin–orbit coupling, with no atom moved.", "Coordinates of k are in the reciprocal axes of the conventional cell.", "The remaining notes are on the crystal's structure and ground state.", "The gap in r²SCAN is typically 20 to 30% too narrow, by our tests."], "values": {"r²SCAN_gap_without_the_coupling_eV": 4.03, "r²SCAN_gap_with_the_coupling_eV": 4.03, "valence_top_at": "near k = (0.59, 0.01, 0.01)", "conduction_bottom_at": "Γ", "valence_spin_splitting_meV": 4, "conduction_spin_splitting_meV": 0, "conduction_spin_splitting_coefficient_α_eV_Å": "under 0.05"}, "structure": {"cell": {"a": 5.98, "c": 10.151}, "sites": [["Na", "2a", 0, 0, 0], ["Mg", "4d", 0, 0.5, 0.25], ["Al", "2b", 0, 0, 0.5], ["S", "8i", 0.2182, 0.2182, 0.3725]], "relaxed_in": "r²SCAN", "starting_structure": "a calculated one from the Alexandria database"}, "ground_state": {"method": "r²SCAN", "program": "dft", "energy_above_hull_meV_per_atom": 30, "magnetic_order": "none"}, "notes_on_the_results": {"notes": ["Without the coupling, neither edge is a threefold level that lies clear of the other bands, so no split-off energy is given.", "Spins at the valence edge: the band's two branches lie 3.8 meV apart. The edge is a valley away from the k-points at which time reversal makes them meet, so it has no linear coefficient.", "Spins at the conduction edge: the band's two branches lie within 1 meV of each other. Near Γ they have no splitting that is linear in k, or one with a coefficient under 0.05 eV Å."]}, "run_times": {"this_property": ["r²SCAN+SOC single point with band energies (8 atoms, 75 k-points, with a search for the band edges over many further k-points): 27 s on 16 vCPUs (Intel Xeon)."]}}